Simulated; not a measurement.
{"formula": "Ni14CuGa", "space_group": "Amm2", "property": "Bader charges", "method": {"name": "r²SCAN, with Bader's analysis of the density", "program": "our DFT code", "known_error": "In our tests on over 100 crystals, our DFT code's and VASP's mean charges of an element differed by 0.01 e in the median, and by about 0.3 e at most, in perchlorates, where our DFT code's match a calculation with all the electrons."}, "notes": ["Sites are numbered by element in the order of the structure's list, and are given only where an element's atoms differ by 0.05 e or more.", "A Bader charge is not an oxidation state: in a salt it's usually smaller, and in an alloy it also counts how the atoms share the space.", "Our own script averages the atoms' charges, and gives any maximum of the density on a bond between two like atoms of a non-metal or metalloid to those atoms.", "Electrons between the atoms, as in an electride, count as an atom's unless the density has a maximum there.", "The remaining notes are on the crystal's structure and ground state.", "r²SCAN can give a metal moments that are too large, or that the real one lacks, and can choose the wrong order."], "structure": {"cell": {"a": 8.111, "b": 4.949, "c": 8.552}, "sites": [["Ni", "2a", 0, 0, 0], ["Ni", "2a", 0, 0, 0.5001], ["Ni", "4c", 0.248, 0, 0.1662], ["Ni", "4c", 0.2486, 0, 0.666], ["Ni", "4d", 0, 0.2499, 0.7494], ["Ni", "4e", 0.5, 0.249, 0.0829], ["Ni", "8f", 0.247, 0.2498, 0.4171], ["Cu", "2b", 0.5, 0, 0.3336], ["Ga", "2b", 0.5, 0, 0.8336]], "relaxed_in": "r²SCAN", "starting_structure": "a calculated one from the Alexandria database"}, "values": {"mean_charges_e": {"Ni": -0.03, "Cu": -0.01, "Ga": 0.41}, "charges_of_unlike_sites_e": {"Ni1": 0.01, "Ni2": 0.01, "Ni3": 0.0, "Ni4": -0.03, "Ni5": -0.02, "Ni6": -0.1, "Ni7": -0.03}, "mean_basin_volumes_Å3": {"Ni": 10.7, "Cu": 10.6, "Ga": 10.9}}, "ground_state": {"method": "r²SCAN", "program": "our DFT code", "energy_above_hull_meV_per_atom": 39, "magnetic_order": "ferromagnetic"}, "run_times": {"this_property": ["Our DFT code, r²SCAN single point with Bader charges (16 atoms, 1,296 k-points, spin-polarised): 5.1 min on 16 vCPUs (AMD EPYC)."]}}